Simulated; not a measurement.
{"formula": "VCrRh2", "space_group": "P4/mmm", "property": "optical response and colour of a metal", "method": {"name": "r²SCAN", "program": "dft", "known_error": "In our tests on 21 metals, its reflectance near 633 nm missed the measured one by 4 percentage points in the median, but by 19 to 28 in copper, TiN and AuAl₂, and in an earlier test by 38 in VN."}, "notes": ["The spectrum is that of independent particles, without local fields or spin–orbit coupling. The free electrons' damping isn't calculated, but taken as 0.1 eV. The transitions between bands are smeared by 0.1 eV, and their lifetimes, which would smooth peaks and dips, are left out.", "A reflectance is a flat surface's at normal incidence, and the colour is that of its mirror reflection in daylight. They and ε are means over polarisations. The film is free-standing and has that mean ε, and the sunlight is AM1.5G. The sphere is far smaller than the wavelength, and a value for a range is a mean over photon energy.", "These are the figures of the magnetic order that is given, and can change much with that order. The plasma energy and colour can be far off if the moments are false.", "The lowest plasmon is taken as the first energy at which ε₁ rises through zero with an ε₂ under 2, or under 5 if that zero is sharp. The strongest peak of energy loss can lie far higher. Over 8 eV ε₁ often grazes zero, so the plasmon can be many eV wide, and another zero could have counted. Its energy hasn't been tested against measurement.", "The remaining notes are on the crystal's structure and ground state.", "r²SCAN puts the magnetic metals Cr, Fe and Co too low in energy beside many of their compounds, so one that has been made can seem unstable, most of all where that element is among its competing phases.", "r²SCAN can give a metal moments that are too large, or that the real one lacks, and can choose the wrong order."], "structure": {"cell": {"a": 3.875, "c": 3.584}, "sites": [["V", "1a", 0, 0, 0], ["Cr", "1c", 0.5, 0.5, 0], ["Rh", "2e", 0, 0.5, 0.5]], "relaxed_in": "r²SCAN", "starting_structure": "a calculated one from the Alexandria database"}, "values": {"unscreened_plasma_energy_of_free_electrons_eV": 4.28, "least_unscreened_plasma_energy_over_polarisations_eV": 4.2, "polarisation_of_plasmon_and_onset": "none, as they are those of the mean ε", "lowest_plasmon_eV": 11.19, "interband_onset_eV": null, "reflectance_percent": {"450 nm": 67, "550 nm": 68, "633 nm": 69, "650 nm": 69}, "permittivity_at_633_nm": {"ε1": -9.1, "ε2": 42}, "interband_ε2": {"0.5 eV": 67, "0.75 eV": 62, "1 eV": 71, "1.25 eV": 71, "1.5 eV": 54, "2 eV": 40, "3 eV": 21, "5 eV": 9.5}, "plasmonic_quality_−ε1/ε2_at_633_nm": 0.22, "colour_CIELAB": {"L*": 86, "a*": 0, "b*": 1, "C*": 1}, "sunlight_absorbed_by_an_opaque_piece_percent": 31, "daylight_through_a_10_nm_film_percent": 10, "width_of_hyperbolic_range_eV": 0.0, "absorption_of_a_small_sphere_in_water_um2_per_um3": {"400 to 700 nm": 8.4, "700 to 1350 nm": 2.4}, "mean_interband_ε2_from_800_to_2500_nm": 66}, "ground_state": {"method": "r²SCAN", "program": "dft", "energy_above_hull_meV_per_atom": 47, "magnetic_order": "antiferromagnetic"}, "notes_on_the_results": {"notes": ["The free electrons' plasma energy is 4.28 eV (4.2 across c and 4.5 along c). The mean ε₁ first rises through zero at 0.59 eV, but with an ε₂ of 74 that is too damped to count as a plasmon. The lowest zero that is sharp, or has little loss, is the plasmon at 11.19 eV.", "The mean ε₂ of the transitions between bands is already over 1 at 0.3 eV, the lowest energy that is looked at, so no onset is given. A clear window, in which it stays under 1 just above the plasmon, is looked for only where the plasmon lies under 5 eV.", "The absorption of a small sphere of it in water has no strong, clear peak between 0.5 and 5 eV, but rises to 50 μm² per μm³ by 5 eV. The sphere's plasmon needs ε₁ near −3.5 and a small ε₂.", "From 1.67 eV to 1.86 eV, ε₁ is negative for one polarisation and positive for another. But to count as hyperbolic it has to be larger in size than ε₂ in both, and no such range is 0.05 eV wide. Within that stretch it comes nearest at 1.76 eV, where ε is −8.7 + 46i across c and 1.8 + 44i along c."]}, "run_times": {"this_property": ["r²SCAN single point with independent-particle optics (8 atoms, 10×10×10 k-mesh, 139 bands, k·p interpolation between the k-points, spin-polarised): 3.7 min on 4 vCPUs (Intel Xeon)."]}}